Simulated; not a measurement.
{"formula": "BiAlSbO6", "space_group": "P-31c", "property": "phonon spectrum", "method": {"name": "harmonic phonons by finite displacements in r²SCAN", "program": "Our DFT code for the forces and phonopy 4.13 for the interpolation, with our own scripts for the force constants and sums", "known_error": "In our tests of r²SCAN, 11 of 136 crystals with a measured structure had an imaginary mode, and in 7 crystals whose lowest mode was at 20i to 73i cm⁻¹, VASP's lay within 9 cm⁻¹ of it."}, "notes": ["The force constants are from frozen waves at 4 distinct wavevectors, on a superlattice that is at least 10 Å across.", "The electrons are smeared by 0.15 eV, which weakens any anomaly that comes from the Fermi surface.", "The zone's boundary is listed only where a wave doubles the cell.", "In a metal an imaginary mode can depend on the functional: in our test on a compound without moments, one of about 70i cm⁻¹ in r²SCAN was a real 75 in PBEsol.", "The k-points can move a metal's low modes far: in our tests a denser mesh raised one by half in one metal, and made a large imaginary one real in another.", "The dispersion's lines are in the reciprocal axes of the conventional cell, and run from Γ up to the wave that doubles the primitive cell. A point with * is interpolated, which is least sure for the lowest branches, and can make a real mode imaginary.", "A negative frequency is an imaginary one.", "The vibrations are calculated without spin–orbit coupling, which can shift them with such heavy atoms.", "The remaining notes are on the crystal's structure and ground state.", "By the formula's charges, its Bi or Sb has a partly filled s shell, so in the real crystal those ions may split into two valences and open a gap. In our tests BaBiO₃, SrBiO₃ and BiO₂ were metals with one Bi site, but had gaps in lower forms with two."], "caution": "Some of these results are doubtful; see the notes after them.", "structure": {"cell": {"a": 5.117, "c": 9.436}, "sites": [["Bi", "2b", 0, 0, 0], ["Al", "2c", "1/3", "2/3", 0.25], ["Sb", "2d", "2/3", "1/3", 0.25], ["O", "12i", 0.0106, 0.368, 0.1392]], "relaxed_in": "r²SCAN", "starting_structure": "a calculated one from the Alexandria database"}, "values": {"has_imaginary_modes": true, "most_imaginary_frequency_cm-1": -356, "most_imaginary_at": "Γ", "highest_frequency_cm-1": 700, "optical_frequencies_at_gamma_cm-1": [-356, 103, 103, 129, 129, 138, 152, 152, 159, 168, 205, 212, 212, 231, 264, 264, 296, 318, 318, 338, 342, 342, 377, 377, 388, 408, 408, 415, 438, 438, 452, 452, 478, 510, 510, 543, 543, 552, 552, 560, 560, 580, 594, 598, 605, 633, 633, 667, 667, 667, 671], "frequencies_at_zone_boundary_cm-1": {"A": [63, 63, 63, 63, 70, 70, 124, 124, 146, 146, 146, 146, 203, 203, 237, 237, 237, 237, 272, 272, 333, 333, 333, 333, 352, 352, 386, 386, 386, 386, 443, 443, 443, 443, 444, 444, 527, 527, 527, 527, 555, 555, 555, 555, 590, 590, 600, 600, 654, 654, 654, 654, 670, 670], "M": [64, 91, 100, 105, 107, 115, 115, 120, 129, 154, 157, 189, 196, 208, 208, 213, 248, 248, 269, 277, 307, 310, 315, 319, 322, 343, 371, 377, 384, 398, 412, 442, 446, 446, 480, 481, 497, 526, 527, 535, 554, 560, 567, 583, 591, 601, 602, 622, 628, 633, 634, 637, 686, 700], "L": [89, 89, 99, 99, 106, 106, 120, 120, 142, 142, 157, 157, 191, 191, 212, 212, 243, 243, 273, 273, 309, 309, 321, 321, 331, 331, 373, 373, 394, 394, 434, 434, 447, 447, 478, 478, 510, 510, 526, 526, 563, 563, 572, 572, 595, 595, 614, 614, 624, 624, 642, 642, 694, 694]}, "dispersion_cm-1": {"(ζ, 0, 0)": {"ζ = 0": [-356, 0, 0, 0, 103, 103, 129, 129, 138, 152, 152, 159, 168, 205, 212, 212, 231, 264, 264, 296, 318, 318, 338, 342, 342, 377, 377, 388, 408, 408, 415, 438, 438, 452, 452, 478, 510, 510, 543, 543, 552, 552, 560, 560, 580, 594, 598, 605, 633, 633, 667, 667, 667, 671], "ζ = 1/4*": [-206, 57, 71, 97, 99, 106, 120, 124, 135, 144, 153, 168, 177, 201, 215, 226, 231, 254, 266, 291, 306, 321, 325, 335, 343, 352, 381, 382, 394, 399, 419, 422, 443, 446, 452, 484, 495, 522, 535, 540, 548, 555, 562, 568, 592, 605, 607, 610, 628, 636, 642, 653, 680, 689], "ζ = 1/2": [64, 91, 100, 105, 107, 115, 115, 120, 129, 154, 157, 189, 196, 208, 208, 213, 248, 248, 269, 277, 307, 310, 315, 319, 322, 343, 371, 377, 384, 398, 412, 442, 446, 446, 480, 481, 497, 526, 527, 535, 554, 560, 567, 583, 591, 601, 602, 622, 628, 633, 634, 637, 686, 700]}, "(ζ, ζ, 0)": {"ζ = 0": [-356, 0, 0, 0, 103, 103, 129, 129, 138, 152, 152, 159, 168, 205, 212, 212, 231, 264, 264, 296, 318, 318, 338, 342, 342, 377, 377, 388, 408, 408, 415, 438, 438, 452, 452, 478, 510, 510, 543, 543, 552, 552, 560, 560, 580, 594, 598, 605, 633, 633, 667, 667, 667, 671], "ζ = 1/3*": [-78, 83, 83, 98, 104, 104, 116, 147, 147, 159, 166, 174, 174, 215, 219, 219, 228, 247, 264, 264, 301, 301, 323, 323, 335, 335, 375, 375, 383, 384, 439, 439, 453, 463, 487, 487, 488, 530, 540, 548, 548, 551, 572, 572, 600, 600, 607, 624, 624, 627, 630, 630, 694, 694], "ζ = 1/2": [64, 91, 100, 105, 107, 115, 115, 120, 129, 154, 157, 189, 196, 208, 208, 213, 248, 248, 269, 277, 307, 310, 315, 319, 322, 343, 371, 377, 384, 398, 412, 442, 446, 446, 480, 481, 497, 526, 527, 535, 554, 560, 567, 583, 591, 601, 602, 622, 628, 633, 634, 637, 686, 700]}, "(0, 0, ζ)": {"ζ = 0": [-356, 0, 0, 0, 103, 103, 129, 129, 138, 152, 152, 159, 168, 205, 212, 212, 231, 264, 264, 296, 318, 318, 338, 342, 342, 377, 377, 388, 408, 408, 415, 438, 438, 452, 452, 478, 510, 510, 543, 543, 552, 552, 560, 560, 580, 594, 598, 605, 633, 633, 667, 667, 667, 671], "ζ = 1/4*": [-253, 33, 33, 51, 89, 89, 137, 137, 138, 138, 150, 150, 183, 205, 219, 219, 233, 255, 255, 296, 324, 324, 338, 339, 339, 379, 379, 380, 400, 400, 421, 439, 439, 449, 449, 473, 516, 516, 538, 538, 553, 553, 558, 558, 583, 595, 596, 605, 640, 640, 664, 664, 669, 671], "ζ = 1/2": [63, 63, 63, 63, 70, 70, 124, 124, 146, 146, 146, 146, 203, 203, 237, 237, 237, 237, 272, 272, 333, 333, 333, 333, 352, 352, 386, 386, 386, 386, 443, 443, 443, 443, 444, 444, 527, 527, 527, 527, 555, 555, 555, 555, 590, 590, 600, 600, 654, 654, 654, 654, 670, 670]}}, "density_of_states": {"bin_width_cm-1": 40, "percent_of_modes": [0, 3, 9, 8, 5, 6, 5, 5, 7, 7, 4, 6, 4, 8, 7, 9, 3, 3], "percent_imaginary": 0.9}, "mean_frequency_cm-1": null, "zero_point_energy_meV_per_atom": null, "vibrational_entropy_J_per_K_mol_atoms": null, "isochoric_heat_capacity_J_per_K_mol_atoms": null}, "ground_state": {"method": "r²SCAN", "program": "our DFT code", "energy_above_hull_meV_per_atom": 70, "magnetic_order": "none"}, "notes_on_the_results": {"notes": ["The imaginary modes weren't calculated again with more k-points, although too few can make one where the bands are steep.", "There are imaginary modes at 1 of the 4 wavevectors that were calculated. The lowest calculated mode is 356i cm⁻¹ at Γ. It has 100% of its kinetic energy on O. O moves furthest. So the crystal, as calculated, would distort at 0 K.", "The sums over the modes don't count as values, since they need every mode to be real. With every imaginary mode, which is 0.9% of all, taken as a real one of the same size, the sums over the zone give a mean frequency of 373 cm⁻¹, a zero-point energy of 69.3 meV per atom, and at 298 K an entropy of 18.4 and a heat capacity of 18.7 J/(K·mol of atoms).", "It's calculated as a metal, without LO–TO splitting, so if the real crystal has a gap, the top of each band of modes may be too low."]}, "run_times": {"this_property": ["Our DFT code, r²SCAN single point, 48 runs: from 15 s (18 atoms, 216 k-points) to 50 s (36 atoms, 108 k-points) on 16 vCPUs (AMD EPYC), summing to 27 min.", "phonopy, phonon spectrum and thermal properties from given force constants (18 atoms): 2 s on 4 vCPUs (AMD EPYC).", "phonopy, phonon density of states from given force constants (18 atoms): 1 s on 4 vCPUs (AMD EPYC).", "phonopy, phonon dispersion from given force constants (18 atoms): 2 s on 4 vCPUs (AMD EPYC).", "Together these used 7.3 vCPU-hours."]}}